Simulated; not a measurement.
{"formula": "HfTa4Mo", "space_group": "C2/m", "property": "relaxed structure and formation energy", "method": {"name": "r²SCAN", "program": "dft", "known_error": "On alloys and other crystals with few anions or none in our tests, it missed measured formation enthalpies by 0.05 eV per atom and volumes by 1.5% on average. Its competing phases and elements may have used any of our builds. Put on one zero, their energies agreed within 0.13 meV per atom in nine of ten, but about one magnetic run in fifty ended in another state."}, "notes": ["A learned potential took the relaxation's first steps, and DFT finished it. No distortion of lower symmetry was looked for, except any that an order of spins or orbitals brings, so the crystal may be unstable against one.", "The values with spin–orbit coupling rest on a further run, with no atom moved. All the others leave it out.", "The hull is built from a list of measured and predicted phases of these elements, in the same method. Most of those were relaxed by a learned potential and then loosely by DFT, which in a few left the potential's cell as it was.", "In our tests the cohesive energies of 22 transition metals missed by 0.4 eV per atom on average, and a compound carries its elements' errors in proportion.", "The states at the Fermi level are averaged over about 0.1 eV.", "A label such as Ta1 counts that element's sites, in the structure's order.", "The formation energy is relative to hcp Hf, bcc Ta and bcc Mo.", "Our list of phases has no other structure of this formula, so none was compared."], "structure": {"cell": {"a": 10.373, "b": 3.258, "c": 6.84, "beta": 109.03}, "sites": [["Hf", "2a", 0, 0, 0], ["Ta", "4i", 0.3279, 0, 0.1796], ["Ta", "4i", 0.3417, 0, 0.6504], ["Mo", "2c", 0, 0, 0.5]], "relaxed_in": "r²SCAN", "before_relaxation": {"source": "a calculated one from the Alexandria database", "space_group": "C2/m", "cell": {"a": 10.423, "b": 3.271, "c": 6.829, "beta": 108.71}, "sites": [["Hf", "2a", 0, 0, 0], ["Ta", "4i", 0.3285, 0, 0.179], ["Ta", "4i", 0.3401, 0, 0.6515], ["Mo", "2c", 0, 0, 0.5]]}}, "values": {"formation_energy_eV_per_atom": 0.007, "energy_above_hull_meV_per_atom": 92, "cohesive_energy_eV_per_atom": 7.3, "band_gap_eV": 0.0, "states_at_fermi_level_per_eV_per_atom": 1.15, "unenhanced_sommerfeld_coefficient_mJ_per_K2_per_mol_of_atoms": 2.71, "density_g_per_cm3": 15.17, "volume_Å3_per_atom": 18.21, "magnetic_order": "none", "formation_energy_with_spin_orbit_eV_per_atom": 0.002, "band_gap_with_spin_orbit_eV": 0.0, "states_at_fermi_level_with_spin_orbit_per_eV_per_atom": 1.16, "dimensions_of_bonding": 3, "is_polar": false, "nearest_neighbours_Å": {"Ta–Mo": 2.74, "Hf–Ta": 2.92}, "neighbours": {"Hf": "10 Ta (4 at 2.92, 4 at 2.96 and 2 at 3.22 Å), 2 Hf at 3.26 Å and 2 Mo at 3.42 Å", "Ta1": "2 Mo at 2.84 Å, 9 Ta (8 at 2.90 to 3.26 and 1 at 3.67 Å) and 3 Hf (2 at 2.96 and 1 at 3.22 Å)", "Ta2": "3 Mo (2 at 2.74 and 1 at 3.35 Å), 9 Ta (8 at 2.82 to 3.26 and 1 at 3.67 Å) and 2 Hf at 2.92 Å", "Mo": "10 Ta (4 at 2.74, 4 at 2.84 and 2 at 3.35 Å), 2 Mo at 3.26 Å and 2 Hf at 3.42 Å"}, "lowest_mixture_of_other_formulas": [{"formula": "Ta5Mo2", "space_group": "C2/m", "share_of_atoms": 0.583, "formation_energy_eV_per_atom": -0.141, "structure_is_from": "Alexandria"}, {"formula": "Ta", "space_group": "P-42_1m", "share_of_atoms": 0.25, "formation_energy_eV_per_atom": -0.01, "lies_below_the_elements_reference": true, "structure_is_from": "the Materials Project"}, {"formula": "Hf", "share_of_atoms": 0.167}], "energy_above_that_mixture_meV_per_atom": 92}, "notes_on_the_results": {"notes": ["No lower state came from starting with parallel or opposed spins."]}, "run_times": {"relaxation_and_ground_state": ["The learned potential PET-MAD, first guess at the structure, which DFT may not use (6 atoms): 16 s on 4 vCPUs (AMD EPYC).", "r²SCAN single point, 11 runs (6 atoms): from 7 s (288 k-points, light settings) to 45 s (288 k-points, spin-polarised, light settings) on 4 vCPUs, summing to 3.8 min.", "r²SCAN single point, 2 runs: 9 s (6 atoms, 972 k-points) and 10 s (12 atoms, 144 k-points, spin-polarised, light settings) on 16 vCPUs (AMD EPYC).", "r²SCAN relaxation, 2 runs (6 atoms): 9 s (392 k-points, 6 steps) and 13 s (972 k-points, 5 steps) on 16 vCPUs (AMD EPYC).", "r²SCAN single point with band energies (6 atoms, 400 k-points, bands at 516 k-points): 8 s on 16 vCPUs (AMD EPYC).", "r²SCAN single point with density of states (6 atoms, 225 k-points, 1,800-point k-mesh for the density of states): 6 s on 16 vCPUs (AMD EPYC).", "r²SCAN+SOC single point with density of states (6 atoms, 225 k-points, 1,800-point k-mesh for the density of states): 26 s on 16 vCPUs (AMD EPYC).", "Together these used 38 vCPU-minutes."]}}